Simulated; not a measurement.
{"formula": "RbHgRhCl6", "space_group": "P312", "property": "refractive index and optical absorption", "method": {"name": "r²SCAN+rVV10 by independent particles, moved to HSE06's gap, without excitons, local fields, phonons or spin–orbit coupling", "program": "dft", "known_error": "In our tests on 54 crystals with direct gaps over 1.2 eV, it missed the refractive index measured below the gap by 3% on average, while Abbe numbers were about a quarter too high, and absorption near the edge was often only half the measured."}, "notes": ["If p, d or f levels of Hg form a band edge, spin–orbit coupling mixes them, which can brighten a weak or forbidden transition, though not one that parity forbids.", "If this gap lies between the filled and the empty d levels of Rh, excitations within that shell can absorb light far below it.", "The onsets share the error of HSE06's gap. In our tests on 13 compounds of Ru, Rh or Os without moments, to which it gave under 2.3 eV, HSE06's gap was always wider than the measured one, by 0.35 eV on average.", "The remaining notes are on the crystal's structure and ground state.", "In our tests on compounds of Rh, Ir, Pd, Pt or Au with oxygen or a halogen, the gap in r²SCAN+rVV10 was typically 30 to 50% narrower than HSE06's, which may itself be too wide."], "values": {"refractive_index_at_long_wavelengths": 1.86, "electronic_permittivity": 3.46, "refractive_index_at_589_nm": 1.92, "refractive_index_at_589_nm_by_polarisation": {"across c": 1.95, "along c": 1.86}, "birefringence_at_long_wavelengths": 0.071, "birefringence_at_589_nm": 0.088, "abbe_number": 20, "onset_of_direct_absorption_at_1_per_μm_eV": 3.68, "onset_above_band_gap_eV": 0.08, "onset_of_direct_absorption_at_10_per_μm_eV": 4.49, "direct_absorption_at_589_nm_per_μm": 0, "efficiency_of_an_ideal_solar_cell_0.5_μm_thick_by_direct_absorption_percent": 0.6}, "structure": {"cell": {"a": 6.578, "c": 7.04}, "sites": [["Rb", "1a", 0, 0, 0], ["Hg", "1d", "1/3", "2/3", 0.5], ["Rh", "1f", "2/3", "1/3", 0.5], ["Cl", "6l", 0.3829, 0.0391, 0.6942]], "relaxed_in": "r²SCAN+rVV10", "starting_structure": "a calculated one from the Alexandria database"}, "ground_state": {"method": "r²SCAN+rVV10", "program": "dft", "energy_above_hull_meV_per_atom": 45, "magnetic_order": "none"}, "notes_on_the_results": {"notes": ["Every transition is moved up by 1.32 eV, which makes the least direct gap 3.62 eV, as in HSE06. That is also its band gap, to within 0.02 eV.", "The transition across r²SCAN+rVV10's least direct gap, at L, is forbidden or nearly so: its Kane energy 2|p|²/m is under 0.01 eV. The first transition at that point whose mean Kane energy is 1 eV or more lies 1.92 eV higher.", "The polarisations' onsets lie close together: their spread, from where one reaches 1 per μm to where all do, is 0.01 eV.", "Up to 11 eV, the mean ε₂, smoothed by 0.1 eV, has 7 peaks, of which the lowest in energy and the most prominent are 0.60 at 3.9 eV, 2.4 at 4.7 eV, 5.1 at 5.5 eV and 9.8 at 6.5 eV."]}, "run_times": {"this_property": ["HSE06 single point with band energies (9 atoms, 4×4×4 k-mesh, bands at 2 k-points): 40 s on 16 vCPUs (Intel Xeon).", "r²SCAN+rVV10 single point with independent-particle optics (9 atoms, 81 k-points, 96 bands, k·p interpolation between the k-points): 1.7 min on 4 vCPUs (Intel Xeon).", "r²SCAN+rVV10 single point with independent-particle optics (9 atoms, 81 k-points, 1 k-point for the optics, 23 empty bands): 52 s on 4 vCPUs (Intel Xeon).", "Together these used 21 vCPU-minutes."]}}